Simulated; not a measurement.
{"property": "the formation energy and dipole of a step, from a vicinal face", "crystal": "hcp Ru", "terrace": "(0001)", "step": "the close-packed steps (A and B in turn)", "vicinal_face": "(01-16)", "PBEsol_sizes_ang": {"terraces' width": 6.98, "step's period": 2.69, "step's height": 2.12}, "series": ["The close-packed steps (A and B in turn) on Ru(0001), by the terraces' width", "The close-packed steps (A and B in turn) between (0001) terraces, on the (01-16) faces of hcp crystals, by the crystal"], "method": "Plane-wave PAW DFT in VASP 6.6.1, in r²SCAN+rVV10, PBEsol, RPBE and LDA, with the dataset Ru (made for PBE), a cutoff of 400 eV and 0.3 eV of first-order Methfessel–Paxton smearing, from which the energies are extrapolated to none. In rVV10, b is 11.95. PBEsol relaxed the atoms, keeping their symmetry, until no force passed 0.010 eV/Å, with rough real-space projectors and 18 k-points in the whole zone. Each method's energy is a single point on that structure, stretched to the method's own bulk lattice, on 104 k-points in PBEsol and as dense a mesh in the others. Each slab's energy includes a small correction for the truncation of its Ewald sum. The runs have no spin. There is no spin–orbit, zero-point or thermal term. No reconstruction was tried, though some real faces and edges have one.", "definitions": "A vicinal face is a regular staircase of terraces and steps, each one layer high. The step's energy is the face's energy less that of its terraces, for each period or length of step, so it includes the steps' interaction at this spacing. The terraces' part is read from a straight line through the energies of relaxed flat slabs of 4 to 12 layers, whose single points have 1681 k-points, at as many Ru atoms for the area projected on the terrace. That fit, and the mean that gives the terrace's work function, weight the thicker slabs more. The crystal's two sorts of layer take turns, so the values are means over the two steps of a cell. The dipole is the fall in the work function from the flat terrace's, times the face's area for each period of step and the vacuum's permittivity, and is positive with its positive end outward. Each slab was cut from the bulk crystal with a centre of inversion, so that its two faces are alike, and no atom is held. Lengths are in Å, and atoms are listed from the outermost in. Neighbours are those within 3.15 Å as cut. An atom's move and the mean change in its distances to them are from the slab as cut. Its d centre is the mean energy of its filled d states, relative to the Fermi level.", "known_errors": "This method missed our check against 13 measured step energies, some of which are free energies at high temperature. r²SCAN+rVV10's median error was 17% (PBEsol 11%, LDA 14%, RPBE 41%), within our mark of 20%, but only 61% of clearly different pairs came in the right order, where we asked for 80%. Its eight values on Cu, Ag, Pt and Pb were all within 20%, and two on TiN(100) within 31%. On Nb(110) it was five times the measured value, whose surface probably held oxygen. Its dipoles were 28% under the measured one on Cu(111), and 76% under on Pt(111). In PBEsol tests, steps' energies on Cu(111), Cu(100), Ru(0001), Mo(110) and Ir(111) stayed within ±1.5% in slabs 16 to 24 Å thick. Al's were up to 17% higher at 18 Å than at 24 Å with a denser k-mesh and wider smearing, and their dipoles were up to 3.5 times as large, or of the other sign. From 24 to 36 Å, four of Al's then stayed within ±3%, though their dipoles still moved by 10 to 28%. One on Ir(110) varied by ±9% from 18 to 30 Å, one on Pb(100) by ±10% from 18 to 24 Å, and one on Pb(111) by ±13% from 18 to 36 Å. On wide terraces of Cu and Ag, a k-mesh 1.7 times as dense each way moved them by 1 to 3%. Relaxing in each method moved those on Cu, Ru, Mo and TiN(100) by at most 0.5%. None of 13 steps found a lower structure when shaken in a cell twice as long.", "step_energy_meV_per_period": {"r²SCAN+rVV10": 623, "PBEsol": 623, "RPBE": 515, "LDA": 650}, "step_energy_meV_per_ang": {"r²SCAN+rVV10": 230.7, "PBEsol": 231.8, "RPBE": 188.7, "LDA": 242.8}, "agreement": "The methods agree on its sign, and their range is 22% of their mean.", "changes_in_PBEsol's_energy_per_period_in_numerical_checks": {"a slab about 13 Å thick in place of 18": "-50 meV (8%)", "a k-mesh about 1.25 times as coarse each way": "+0 meV (0%)", "the two flat slabs of the nearest thicknesses in place of the line through all": "-10 meV (2%)"}, "trial_with_spin": "In r²SCAN+rVV10, on the relaxation's k-mesh and begun with 1 μB on each transition-metal atom, the thinner slab kept no moment over 0.05 μB.", "vicinal_face's_surface_energy_J_per_m2": {"r²SCAN+rVV10": 3.547, "PBEsol": 3.406, "RPBE": 2.697, "LDA": 3.588}, "vicinal_face's_work_function_eV": {"r²SCAN+rVV10": 4.71, "PBEsol": 4.75, "RPBE": 4.46, "LDA": 4.99}, "step_dipole_debye_per_period": {"r²SCAN+rVV10": 0.207, "PBEsol": 0.202, "RPBE": 0.188, "LDA": 0.196}, "change_in_PBEsol's_dipole_on_the_thinner_slab": "+0.003 debye (2%)", "in_PBEsol": {"missing_neighbours_per_period_beyond_the_terraces'": 2.0, "estimate_from_the_terrace's_energy_and_square_roots_of_neighbour_counts_meV_per_period": 883, "fall_in_the_step's_energy_by_relaxation_meV_per_period": 103, "slab": {"face": "(01-16)", "atoms": {"Ru": 52}, "thickness_in_the_terrace's_layers": 8.7, "cell_ang": [[2.687, 0.0, 0.0], [0.0, 14.589, 0.0], [0.0, 0.0, 29.1]], "upper_face's_atoms_that_lack_neighbours": ["Ru at 2.02 9.89 22.96; 7 neighbours; moved by +0.00 -0.07 -0.15; bonds -2.5%; d centre -2.55 eV", "Ru at 2.02 1.86 22.75; 7 neighbours; moved by +0.00 -0.07 -0.13; bonds -2.4%; d centre -2.56 eV", "Ru at 0.67 7.78 22.35; 9 neighbours; moved by +0.00 +0.04 -0.08; bonds -1.6%; d centre -2.85 eV", "Ru at 0.67 14.33 22.12; 9 neighbours; moved by +0.00 +0.04 -0.08; bonds -1.8%; d centre -2.92 eV", "Ru at 2.02 5.51 21.69; 9 neighbours; moved by +0.00 +0.00 -0.06; bonds -0.9%; d centre -2.75 eV", "Ru at 2.02 12.08 21.53; 10 neighbours; moved by +0.00 +0.01 +0.00; bonds +0.0%; d centre -2.83 eV", "Ru at 0.67 3.32 21.12; 11 neighbours; moved by +0.00 +0.03 +0.04; bonds -0.3%; d centre -3.12 eV"]}}, "terrace's_surface_energy_J_per_m2": {"r²SCAN+rVV10": 3.179, "PBEsol": 3.027, "RPBE": 2.391, "LDA": 3.19}, "terrace's_work_function_eV": {"r²SCAN+rVV10": 5.11, "PBEsol": 5.14, "RPBE": 4.81, "LDA": 5.37}, "bulk_lattices_ang": {"r²SCAN+rVV10": {"a": 2.701, "c": 4.253}, "PBEsol": {"a": 2.687, "c": 4.235}, "RPBE": {"a": 2.728, "c": 4.299}, "LDA": {"a": 2.675, "c": 4.219}}, "run_times": ["r²SCAN+rVV10 fit of a bulk lattice, in VASP (2 atoms): 517 s on 16 vCPUs (AMD EPYC).", "PBEsol fit of a bulk lattice, in VASP (2 atoms): 189 s on 16 vCPUs (AMD EPYC).", "RPBE fit of a bulk lattice, in VASP (2 atoms): 158 s on 16 vCPUs (AMD EPYC).", "LDA fit of a bulk lattice, in VASP (2 atoms): 156 s on 16 vCPUs (AMD EPYC).", "PBEsol relaxation of a slab, in VASP, 2 runs (36 to 52 atoms): 636 to 678 s each on 32 vCPUs (AMD EPYC, Intel Xeon).", "r²SCAN+rVV10 single point of a slab, in VASP, 2 runs (36 to 52 atoms): 1,407 to 2,580 s each on 32 vCPUs (AMD EPYC, Intel Xeon).", "PBEsol relaxation of a slab, in VASP, 9 runs (4 to 12 atoms): 42 to 439 s each on 16 vCPUs (AMD EPYC, Intel Xeon).", "r²SCAN+rVV10 single point of a slab, in VASP, 9 runs (4 to 12 atoms): 128 to 954 s each on 16 vCPUs (AMD EPYC).", "PBEsol single point of a slab, in VASP, 3 runs (36 to 52 atoms): 826 to 1,900 s each on 32 vCPUs (AMD EPYC).", "PBEsol single point of a slab, in VASP, 9 runs (4 to 12 atoms): 56 to 566 s each on 16 vCPUs (AMD EPYC).", "RPBE single point of a slab, in VASP (52 atoms): 1,217 s on 32 vCPUs (AMD EPYC).", "RPBE single point of a slab, in VASP, 9 runs (4 to 12 atoms): 51 to 303 s each on 16 vCPUs (AMD EPYC).", "LDA single point of a slab, in VASP (52 atoms): 1,477 s on 32 vCPUs (AMD EPYC).", "LDA single point of a slab, in VASP, 9 runs (4 to 12 atoms): 35 to 396 s each on 16 vCPUs (AMD EPYC)."]}